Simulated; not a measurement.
{"material": "amorphous SiO₂/largely crystalline HfO₂ with an oxide layer of 50% Ag and 50% Y, at 10.9×10¹⁴ cations/cm²", "family": "thinner and thicker dipole layers between amorphous silica and largely crystalline hafnia", "design": {"dopant": "Ag", "codopant": "Y", "share": 50, "cations": 12}, "added_cations_1e14_per_cm2": {"Ag": 5.44, "Y": 5.44}, "method": "Learned potentials made this structure. NEP89 quenched the two films, and PET-MAD relaxed them, and then, with every mass set to 25 u, melted the middle of the stack at 5000 K, held it at 3200 K for 4.5 ps, cooled it to 1400 K in 9 ps and then to 100 K, and relaxed it. r²SCAN at 500 eV (PAW, Γ point, dipole correction) then relaxed it for up to 12 steps, towards 0.12 eV/Å. Atoms tagged 0 stayed where the potentials put them, and those tagged 2 moved as one body. The undoped stacks' and crystalline oxides' values were calculated beforehand in the DFT code, with the same PAW files. A threshold shift is the vacuum step of a blank, which is the same stack with a layer of HfO₂, less this stack's. The blank's layer has as many cations as this one. What HSE06 adds to the blank is taken from a blank with eight. No cell was tested for whether bonds still join the silica to the hafnia.", "check_against_measurements": "At this dose the method failed its check. With La, Al and Y, mean shifts from the blank were 0.37 V off, where predicting no shift gives 0.29, though the three came out in the measured order. From the stack with no layer, which wasn't the check's zero, they were 0.20 V off. The measured values were interpolated or scaled from other doses, and the other elements and quantities are unchecked at this one. No measured shift was compared for Ag. Measured with Y alone, in other stacks: −0.14 V for 0.1 nm of its oxide, and −0.22 V for 0.7 nm (Zheng et al., IEEE Transactions on Electron Devices, 2022).", "limits": "There is no silicon channel, gate metal or fixed charge, and the layer was put at the interface by hand. The potentials have no explicit long-range electrostatics. PET-MAD's energies favour large dipoles more than r²SCAN's do, so it probably exaggerates differences between layers. The slab's free faces can set its gap. The melt's height is fixed by an assumed volume for each oxide, which the added thickness mostly repeats.", "note": "This is one small glass. Its step scatters from glass to glass by 0.6 to 1.2 V, depending on the layer, so only the mean of many is a prediction. A state's shares are as the DFT code divides it among the atoms, and another division would give other shares.", "zero_of_the_shifts": "The blank only adds HfO₂ to HfO₂, which should shift nothing, yet its vacuum step lies 0.41 ± 0.05 V from that of the stack with no layer, for an unknown cause. So the zero of these shifts is unsure by about that much, and those from the blank were mostly more negative than the measured ones.", "threshold_shift_of_all_cells_V": {"mean": -1.019, "standard_error": 0.088, "cells": 117, "mean_from_the_stack_with_no_layer": -0.579}, "r2SCAN": {"vacuum_step_hafnia_less_silica_eV": -1.16, "slab_gap_eV": 2.156, "highest_filled_state_shares": {"O": 0.49, "Si": 0.0, "Hf": 0.02, "Ag": 0.47, "Y": 0.02}, "lowest_empty_state_shares": {"O": 0.42, "Si": 0.02, "Hf": 0.04, "Ag": 0.49, "Y": 0.03}, "threshold_shift_V": -0.186, "largest_force_left_eV_per_angstrom": 0.115, "dopants": {"Ag": {"effective_coordination_number": 3.94, "oxygen_bond_angstrom": 2.386, "share_of_its_oxygens_on_Si": 0.62, "share_of_its_oxygens_on_Hf": 0.38}, "Y": {"effective_coordination_number": 5.48, "oxygen_bond_angstrom": 2.272, "share_of_its_oxygens_on_Si": 0.48, "share_of_its_oxygens_on_Hf": 0.55}}, "Si_O_Si_bridges": 40, "oxygens_on_one_Si": 16, "O_O_bonds": 0}, "HSE06_on_that_structure": {"vacuum_step_hafnia_less_silica_eV": -1.25, "slab_gap_eV": 3.236}, "structure_from_the_learned_potentials": {"cell_angstrom": [10.5, 10.5, 30.0], "elements": "O Si Si Si O O O Si O O O O O O O Si O O Si Si O O Si O O Si O O Si O Si O Si O Si O O O Si O O O O O Si Si O O O Si O O O O Si O O Si O O O O O Si O Si O Si Si Si O O O O Hf O O O Hf Hf O Hf O Hf Hf O O Hf O O O O Hf O O O O Hf Hf O O O Hf O O Hf O O O O Hf O Hf Hf O O Hf Hf Hf O O O O O O O O O Hf O O Hf Hf Hf Hf O O O O Hf O O O O Ag O O O Ag Y O Y Y O Ag O O O Y Ag O Y Y O Ag Ag O O", "tags": "000101011001010100111011011100010111100000010000100101010111101011000101121212111112222212121112122222221121222112121211212212111121221211222111111111111111111111111111", "positions_angstrom": [[7.743, 0.365, 5.657], [9.655, 6.299, 8.276], [7.18, 1.645, 6.532], [8.694, 6.473, 11.258], [1.966, 5.513, 5.859], [2.756, 3.946, 9.788], [10.245, 7.582, 7.491], [2.097, 9.187, 10.394], [0.968, 10.254, 10.887], [6.762, 8.245, 5.463], [7.498, 1.3, 8.11], [9.36, 1.059, 10.642], [8.402, 5.485, 7.625], [4.973, 9.901, 13.332], [0.429, 5.288, 8.198], [7.931, 0.652, 11.347], [3.124, 0.401, 6.884], [3.268, 7.054, 7.622], [0.141, 9.171, 16.565], [2.126, 3.633, 11.226], [7.075, 6.387, 11.156], [9.973, 4.476, 5.906], [5.478, 6.362, 11.265], [5.052, 7.781, 11.878], [5.882, 6.712, 7.45], [9.303, 4.658, 13.315], [9.353, 7.463, 12.348], [7.18, 10.204, 10.232], [1.796, 0.036, 7.754], [5.55, 1.588, 6.333], [4.544, 6.226, 8.208], [1.761, 7.709, 10.807], [3.195, 3.532, 8.3], [9.253, 6.749, 9.758], [4.308, 4.015, 13.246], [7.807, 10.166, 12.705], [10.301, 5.66, 14.148], [1.057, 1.199, 8.648], [6.973, 10.341, 8.659], [4.412, 6.795, 5.323], [4.245, 4.676, 7.826], [9.366, 8.758, 5.472], [4.045, 2.17, 8.409], [3.362, 3.08, 12.224], [7.913, 9.271, 6.052], [8.308, 4.665, 6.228], [7.144, 5.593, 5.424], [2.264, 9.379, 8.799], [7.841, 4.864, 14.017], [2.872, 6.86, 6.044], [5.365, 10.351, 8.301], [4.787, 6.285, 9.803], [7.734, 9.245, 7.701], [3.435, 9.723, 11.242], [6.051, 6.814, 5.838], [1.074, 2.407, 11.029], [7.751, 3.126, 6.202], [6.612, 9.634, 13.706], [1.397, 4.187, 21.036], [2.913, 8.093, 13.43], [9.645, 3.065, 13.463], [1.903, 3.441, 7.288], [9.222, 4.985, 11.719], [0.908, 4.65, 6.765], [1.578, 4.904, 12.0], [3.995, 8.819, 12.491], [0.64, 10.018, 6.782], [0.274, 8.526, 6.291], [4.538, 0.976, 7.451], [0.454, 1.138, 10.234], [1.712, 7.989, 5.654], [6.746, 8.097, 14.096], [8.397, 4.177, 20.879], [2.294, 5.884, 22.855], [9.188, 2.352, 20.464], [10.267, 2.389, 22.649], [10.063, 9.64, 18.05], [2.295, 9.384, 22.858], [4.723, 0.411, 15.893], [1.634, 6.002, 20.248], [7.879, 1.898, 18.969], [8.284, 6.084, 20.444], [6.875, 9.728, 18.909], [3.76, 9.383, 24.256], [6.425, 0.64, 23.154], [7.54, 2.391, 22.856], [5.012, 5.889, 22.672], [6.425, 7.638, 23.154], [1.503, 0.384, 21.069], [5.055, 0.637, 24.628], [8.336, 2.054, 15.999], [7.871, 4.14, 24.672], [3.303, 9.589, 20.751], [3.425, 3.381, 18.474], [6.837, 7.603, 21.074], [7.537, 9.39, 22.859], [4.223, 8.425, 19.381], [3.76, 2.383, 24.256], [9.017, 2.388, 24.236], [10.309, 7.638, 24.603], [7.869, 0.641, 24.671], [10.266, 5.887, 22.649], [3.759, 5.883, 24.254], [5.012, 9.389, 22.672], [2.034, 9.645, 19.089], [2.861, 8.429, 17.799], [2.612, 7.633, 24.672], [4.021, 0.789, 20.135], [2.612, 4.133, 24.672], [5.056, 7.635, 24.629], [1.18, 0.633, 23.137], [8.726, 5.55, 16.754], [0.051, 5.834, 17.351], [1.18, 4.133, 23.134], [3.559, 5.738, 20.115], [2.612, 0.633, 24.677], [4.895, 4.828, 19.081], [9.017, 5.887, 24.236], [3.262, 3.85, 16.499], [6.759, 5.912, 19.096], [10.311, 4.135, 24.604], [5.666, 3.274, 19.987], [10.308, 0.638, 24.604], [5.056, 4.137, 24.63], [10.145, 5.779, 19.333], [5.013, 2.39, 22.673], [6.585, 0.576, 21.115], [3.462, 1.928, 15.918], [5.896, 1.42, 19.43], [1.464, 7.898, 20.982], [2.295, 2.382, 22.858], [7.678, 9.395, 20.681], [1.18, 7.634, 23.134], [9.016, 9.388, 24.236], [0.194, 9.483, 20.062], [7.539, 5.889, 22.857], [1.814, 6.771, 18.249], [0.235, 2.384, 19.353], [7.87, 7.638, 24.671], [6.425, 4.139, 23.155], [10.265, 9.388, 22.649], [5.344, 3.03, 13.949], [5.703, 1.061, 17.396], [9.219, 8.067, 20.266], [4.88, 1.408, 11.419], [3.414, 4.653, 14.486], [7.119, 1.938, 11.848], [9.728, 9.961, 15.504], [1.308, 3.617, 14.135], [2.248, 2.37, 20.141], [7.586, 8.381, 16.643], [7.417, 2.606, 14.057], [6.144, 7.879, 18.009], [6.583, 0.24, 14.966], [10.245, 2.844, 16.509], [1.735, 9.387, 16.439], [9.248, 0.254, 20.631], [4.943, 5.202, 12.298], [1.078, 6.903, 12.634], [10.263, 1.101, 14.224], [4.587, 5.335, 17.123], [8.442, 6.997, 15.034], [8.028, 0.122, 17.012], [4.475, 9.018, 16.65], [7.924, 3.793, 17.769], [4.725, 6.891, 14.674], [1.325, 4.356, 16.716], [10.409, 7.56, 16.292]]}, "structure_after_r2SCAN": {"cell_angstrom": [10.5, 10.5, 30.0], "elements": "O Si Si Si O O O Si O O O O O O O Si O O Si Si O O Si O O Si O O Si O Si O Si O Si O O O Si O O O O O Si Si O O O Si O O O O Si O O Si O O O O O Si O Si O Si Si Si O O O O Hf O O O Hf Hf O Hf O Hf Hf O O Hf O O O O Hf O O O O Hf Hf O O O Hf O O Hf O O O O Hf O Hf Hf O O Hf Hf Hf O O O O O O O O O Hf O O Hf Hf Hf Hf O O O O Hf O O O O Ag O O O Ag Y O Y Y O Ag O O O Y Ag O Y Y O Ag Ag O O", "tags": "000101011001010100111011011100010111100000010000100101010111101011000101121212111112222212121112122222221121222112121211212212111121221211222111111111111111111111111111", "positions_angstrom": [[7.743, 0.365, 5.657], [9.655, 6.299, 8.276], [7.18, 1.645, 6.532], [8.804, 6.447, 11.233], [1.966, 5.513, 5.859], [2.764, 3.95, 9.774], [10.245, 7.582, 7.491], [2.124, 9.141, 10.394], [1.052, 10.252, 10.915], [6.762, 8.245, 5.463], [7.498, 1.3, 8.11], [9.411, 1.013, 10.567], [8.402, 5.485, 7.625], [5.106, 9.864, 13.217], [0.429, 5.288, 8.198], [8.008, 0.589, 11.286], [3.124, 0.401, 6.884], [3.268, 7.054, 7.622], [0.414, 9.139, 16.124], [2.216, 3.563, 11.221], [7.19, 6.355, 11.117], [9.973, 4.476, 5.906], [5.597, 6.284, 11.211], [5.117, 7.649, 11.901], [5.882, 6.712, 7.45], [9.489, 4.548, 13.15], [9.437, 7.358, 12.416], [7.191, 10.158, 10.21], [1.796, 0.036, 7.754], [5.55, 1.588, 6.333], [4.544, 6.226, 8.208], [1.748, 7.674, 10.811], [3.195, 3.532, 8.3], [9.302, 6.827, 9.74], [4.445, 3.934, 13.122], [7.977, 10.028, 12.555], [10.506, 5.455, 14.059], [1.057, 1.199, 8.648], [6.973, 10.341, 8.659], [4.412, 6.795, 5.323], [4.245, 4.676, 7.826], [9.366, 8.758, 5.472], [4.045, 2.17, 8.409], [3.491, 2.966, 12.139], [7.913, 9.271, 6.052], [8.308, 4.665, 6.228], [7.144, 5.593, 5.424], [2.264, 9.379, 8.799], [8.017, 4.806, 13.818], [2.872, 6.86, 6.044], [5.365, 10.351, 8.301], [4.84, 6.292, 9.784], [7.734, 9.245, 7.701], [3.523, 9.61, 11.179], [6.051, 6.814, 5.838], [1.142, 2.361, 11.034], [7.751, 3.126, 6.202], [6.762, 9.562, 13.554], [1.736, 4.198, 20.57], [3.014, 8.068, 13.416], [9.734, 2.95, 13.19], [1.903, 3.441, 7.288], [9.418, 4.97, 11.57], [0.908, 4.65, 6.765], [1.719, 4.816, 12.035], [4.09, 8.746, 12.45], [0.64, 10.018, 6.782], [0.274, 8.526, 6.291], [4.538, 0.976, 7.451], [0.51, 1.11, 10.231], [1.712, 7.989, 5.654], [6.84, 8.026, 13.93], [8.744, 4.2, 20.446], [2.651, 5.907, 22.383], [9.492, 2.37, 20.007], [10.624, 2.412, 22.177], [10.361, 9.617, 17.614], [2.652, 9.408, 22.386], [4.873, 0.464, 15.535], [1.943, 6.022, 19.779], [8.178, 1.904, 18.553], [8.634, 6.101, 19.982], [7.126, 9.782, 18.491], [4.117, 9.406, 23.784], [6.782, 0.663, 22.682], [7.897, 2.415, 22.384], [5.369, 5.913, 22.2], [6.782, 7.661, 22.682], [1.829, 0.398, 20.613], [5.412, 0.66, 24.156], [8.658, 2.009, 15.708], [8.228, 4.163, 24.2], [3.606, 9.59, 20.3], [3.823, 3.34, 18.127], [7.167, 7.643, 20.592], [7.894, 9.413, 22.387], [4.501, 8.418, 18.95], [4.117, 2.406, 23.784], [9.374, 2.412, 23.764], [10.666, 7.662, 24.131], [8.226, 0.664, 24.199], [10.622, 5.911, 22.177], [4.116, 5.907, 23.782], [5.369, 9.412, 22.2], [2.347, 9.679, 18.633], [3.14, 8.435, 17.353], [2.969, 7.656, 24.2], [4.345, 0.8, 19.744], [2.969, 4.157, 24.2], [5.412, 7.658, 24.157], [1.537, 0.657, 22.665], [8.969, 5.582, 16.471], [0.339, 5.795, 16.883], [1.537, 4.156, 22.662], [3.869, 5.763, 19.657], [2.969, 0.656, 24.205], [5.237, 4.841, 18.686], [9.374, 5.91, 23.764], [3.537, 3.798, 16.173], [7.075, 5.909, 18.694], [10.668, 4.158, 24.132], [6.034, 3.328, 19.65], [10.665, 0.661, 24.132], [5.412, 4.16, 24.158], [10.468, 5.782, 18.888], [5.37, 2.413, 22.201], [6.945, 0.624, 20.665], [3.468, 1.865, 15.612], [6.175, 1.488, 19.019], [1.807, 7.922, 20.518], [2.652, 2.405, 22.386], [8.005, 9.434, 20.225], [1.536, 7.658, 22.662], [9.373, 9.411, 23.764], [0.516, 9.498, 19.611], [7.896, 5.912, 22.385], [2.099, 6.775, 17.788], [0.561, 2.37, 18.885], [8.227, 7.661, 24.199], [6.782, 4.162, 22.683], [10.622, 9.411, 22.177], [5.42, 2.962, 13.961], [5.871, 1.194, 17.004], [9.552, 8.089, 19.821], [4.939, 1.284, 11.264], [3.558, 4.715, 14.254], [7.163, 1.84, 11.805], [9.948, 9.885, 15.083], [1.437, 3.302, 14.103], [2.59, 2.371, 19.732], [7.896, 8.36, 16.34], [7.565, 2.585, 13.929], [6.418, 7.878, 17.672], [6.799, 0.227, 14.729], [10.63, 2.465, 16.564], [2.003, 9.382, 16.008], [9.586, 0.281, 20.178], [5.152, 5.011, 12.124], [1.265, 6.807, 12.681], [10.416, 1.016, 13.833], [4.904, 5.333, 16.732], [8.634, 6.974, 14.731], [8.287, 0.082, 16.647], [4.767, 9.075, 16.285], [8.165, 3.781, 17.294], [4.939, 6.8, 14.71], [1.628, 4.28, 16.424], [10.709, 7.53, 15.819]]}, "run_times": ["melt and quench of 2 cells with the learned potential PET-MAD, 64 runs (168 atoms): 2,908 to 5,626 s each on 4 vCPUs (AMD EPYC, Intel Xeon).", "r²SCAN relaxation, 120 runs (168 atoms): 112 to 866 s each on 16 vCPUs (AMD EPYC, Intel Xeon).", "HSE06 single point, 4 runs (168 atoms): 666 to 1,757 s each on 16 vCPUs (AMD EPYC, Intel Xeon)."]}